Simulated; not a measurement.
{"formula": "C29H35NO6", "space_group": "P1", "property": "relaxed structure and formation energy", "method": {"name": "r²SCAN+rVV10", "program": "dft", "known_error": "On molecular and organic crystals with hydrogen in our tests, none with a Hubbard U, it put 14 formation energies 0.1 eV per atom below their measured enthalpies, and made volumes 5% too small, on average. Its competing phases and elements may have used any of our builds. Put on one zero, their energies agreed within 0.13 meV per atom in nine of ten, but about one magnetic run in fifty ended in another state."}, "notes": ["The hull is built from a list of measured and predicted phases of these elements, in the same method. Most of those were relaxed by a learned potential and then loosely by DFT, which in a few left the potential's cell as it was.", "The formation energy leaves out zero-point energy, which matters with so much hydrogen.", "The cohesive energy is relative to free atoms, and not to free molecules.", "An organic compound can lie far above the hull and still keep, since its bonds change only over high barriers.", "The groups are judged by their atoms' distances, and leave out bonds to metals.", "A label such as C1 counts that element's sites, in the structure's order.", "The formation energy is relative to graphite, H₂ molecules, O₂ molecules and N₂ molecules.", "Our list of phases has no other structure of this formula, so none was compared.", "In a crystal of molecules, the gap in r²SCAN+rVV10 was typically 35 to 45% narrower than by G₀W₀ in our tests."], "values": {"formation_energy_eV_per_atom": -0.219, "energy_above_hull_meV_per_atom": 164, "cohesive_energy_eV_per_atom": 4.83, "band_gap_eV": 3.39, "gap_is_direct": false, "least_direct_gap_eV": 3.41, "density_g_per_cm3": 1.3, "volume_Å3_per_atom": 8.86, "magnetic_order": "none", "covalent_groups_of_non_metals_per_formula_unit": {"C29H35NO6": 1}, "dimensions_of_bonding": 0, "is_polar": true, "nearest_neighbours_Å": {"C–H": 1.08, "C–O": 1.21, "C–C": 1.35, "C–N": 1.41}, "neighbours": {"C1": "3 H (1 at 1.08 and 2 at 1.09 Å) and 1 O at 1.43 Å", "C2, C4, C6, C7, C10, C11, C15, C16, C21, C23 and C27": "1 H at 1.08 to 1.09 Å and 2 C at 1.35 to 1.46 Å (C–C–C 119 to 127°)", "C3, C5, C9, C12, C22 and C26": "3 H at 1.09 Å and 1 C at 1.52 Å", "C8 and C28": "1 O at 1.49 Å and 3 C at 1.52 Å", "C13": "2 H at 1.08 Å (117° apart) and 2 C at 1.50 and 1.51 Å (C–C–C 62°)", "C14 and C24": "2 O at 1.21 to 1.32 Å and 1 N at 1.41 to 1.42 Å", "C17, C20 and C29": "3 C at 1.35 to 1.48 Å", "C18": "1 H at 1.08 Å and 3 C (1 at 1.46, 1 at 1.50 and 1 at 1.54 Å)", "C19": "1 N at 1.44 Å and 3 C (1 at 1.49, 1 at 1.51 and 1 at 1.54 Å)", "C25": "2 O at 1.21 and 1.34 Å (124° apart) and 1 C at 1.49 Å", "H1, H2, H3, H4, H5, H6, H7, H8, H9, H10, H11, H12, H13, H14, H15, H16, H17, H18, H19, H20, H21, H22, H23, H24, H25, H26, H27, H28, H29, H30, H31, H32, H33, H34 and H35": "1 C at 1.08 to 1.09 Å", "O1, O4 and O6": "1 C at 1.21 Å", "O2 and O3": "2 C (1 at 1.32 and 1 at 1.49 Å) (120 to 121° apart)", "O5": "2 C at 1.34 and 1.43 Å (115° apart)", "N": "3 C (1 at 1.41, 1 at 1.42 and 1 at 1.44 Å)"}, "lowest_mixture_of_other_formulas": [{"formula": "CH4", "space_group": "I-43m", "share_of_atoms": 0.352, "formation_energy_eV_per_atom": -0.258, "structure_is_from": "the Materials Project"}, {"formula": "C", "share_of_atoms": 0.338}, {"formula": "H2O", "space_group": "R-3", "share_of_atoms": 0.211, "formation_energy_eV_per_atom": -1.067, "structure_is_from": "the Materials Project"}, {"formula": "NH3·H2O", "space_group": "Pbca", "share_of_atoms": 0.099, "formation_energy_eV_per_atom": -0.675}], "energy_above_that_mixture_meV_per_atom": 164}, "structure": {"cell": {"a": 5.687, "b": 9.931, "c": 12.221, "alpha": 113.1, "beta": 91.66, "gamma": 96.35}, "sites": [["C", "1a", 0, 0, 0], ["C", "1a", -0.0029, 0.6361, 0.7239], ["C", "1a", 0.02, 0.5878, 0.0583], ["C", "1a", 0.0446, 0.3642, 0.5446], ["C", "1a", 0.1144, 0.76, 0.4152], ["C", "1a", 0.2003, 0.619, 0.6614], ["C", "1a", 0.2234, 0.4825, 0.572], ["C", "1a", 0.2769, 0.5593, 0.059], ["C", "1a", 0.3053, 0.4348, 0.0989], ["C", "1a", 0.3107, 0.0906, 0.7717], ["C", "1a", 0.3605, 0.1393, 0.6816], ["C", "1a", 0.3778, 0.5296, 0.9391], ["C", "1a", 0.3942, 0.1472, 0.2647], ["C", "1a", 0.4519, 0.8168, 0.1484], ["C", "1a", 0.4813, 0.1182, 0.8646], ["C", "1a", 0.5488, 0.1735, 0.4701], ["C", "1a", 0.5846, 0.2138, 0.681], ["C", "1a", 0.5886, 0.2023, 0.3632], ["C", "1a", 0.6144, 0.0717, 0.2454], ["C", "1a", 0.6513, 0.254, 0.5809], ["C", "1a", 0.7007, 0.1972, 0.8675], ["C", "1a", 0.7434, 0.5935, 0.4031], ["C", "1a", 0.752, 0.2438, 0.7767], ["C", "1a", 0.7699, 0.9048, 0.3205], ["C", "1a", 0.7717, 0.1034, 0.1611], ["C", "1a", 0.7889, 0.8583, 0.5489], ["C", "1a", 0.8196, 0.5177, 0.6977], ["C", "1a", 0.8489, 0.751, 0.4281], ["C", "1a", 0.8403, 0.3803, 0.607], ["H", "1a", -0.0003, 0.6814, 0.035], ["H", "1a", 0.0637, 0.2573, 0.4757], ["H", "1a", 0.1057, 0.1081, 0.0294], ["H", "1a", 0.1134, 0.9137, 0.9739], ["H", "1a", 0.1536, 0.6982, 0.3235], ["H", "1a", 0.1993, 0.8732, 0.4438], ["H", "1a", 0.1358, 0.0334, 0.7701], ["H", "1a", 0.1907, 0.7102, 0.471], ["H", "1a", 0.2029, 0.3333, 0.0354], ["H", "1a", 0.2389, 0.4587, 0.1866], ["H", "1a", 0.2239, 0.121, 0.6116], ["H", "1a", 0.2361, 0.0845, 0.2766], ["H", "1a", 0.3011, 0.4197, 0.8757], ["H", "1a", 0.3402, 0.7113, 0.6831], ["H", "1a", 0.3823, 0.4672, 0.5241], ["H", "1a", 0.3386, 0.6104, 0.9039], ["H", "1a", 0.3721, 0.2131, 0.2136], ["H", "1a", 0.444, 0.0811, 0.9355], ["H", "1a", 0.4176, 0.0792, 0.4572], ["H", "1a", 0.4909, 0.4171, 0.1025], ["H", "1a", 0.5693, 0.5301, 0.9472], ["H", "1a", 0.5503, 0.5849, 0.4022], ["H", "1a", 0.5972, 0.8492, 0.5556], ["H", "1a", 0.6627, 0.531, 0.7474], ["H", "1a", 0.7035, 0.3016, 0.3733], ["H", "1a", 0.7902, 0.5167, 0.3169], ["H", "1a", 0.812, 0.5622, 0.4729], ["H", "1a", 0.8305, 0.2228, 0.9419], ["H", "1a", 0.8707, 0.8316, 0.6185], ["H", "1a", 0.8547, 0.9719, 0.5639], ["H", "1a", 0.8702, 0.9863, 0.9277], ["H", "1a", 0.9254, 0.3025, 0.7785], ["H", "1a", 0.9153, 0.4894, 0.9916], ["H", "1a", 0.9488, 0.6071, 0.1444], ["H", "1a", 0.9774, 0.7417, 0.794], ["O", "1a", 0.3683, 0.8478, 0.0704], ["O", "1a", 0.4227, 0.6867, 0.1549], ["O", "1a", 0.7164, 0.7809, 0.3352], ["O", "1a", 0.7955, 0.2201, 0.1497], ["O", "1a", 0.8767, 0.9865, 0.0968], ["O", "1a", 0.9415, 0.9971, 0.3661], ["N", "1a", 0.5965, 0.9261, 0.2454]], "relaxed_in": "r²SCAN+rVV10", "before_relaxation": {"source": "a measured one from the Crystallography Open Database", "space_group": "P1", "cell": {"a": 5.885, "b": 10.029, "c": 12.416, "alpha": 112.71, "beta": 91.38, "gamma": 97.9}, "sites": [["C", "1a", 0, 0, 0], ["C", "1a", 0.0002, 0.6299, 0.7106], ["C", "1a", 0.0372, 0.5817, 0.0383], ["C", "1a", 0.0429, 0.3581, 0.5362], ["C", "1a", 0.0971, 0.7527, 0.397], ["C", "1a", 0.1963, 0.6103, 0.6478], ["C", "1a", 0.2131, 0.4792, 0.5638], ["C", "1a", 0.2929, 0.5545, 0.0443], ["C", "1a", 0.3011, 0.4354, 0.0863], ["C", "1a", 0.3195, 0.0886, 0.7578], ["C", "1a", 0.3676, 0.1341, 0.6715], ["C", "1a", 0.3934, 0.5324, 0.9311], ["C", "1a", 0.4051, 0.1438, 0.2567], ["C", "1a", 0.4554, 0.8121, 0.1411], ["C", "1a", 0.4801, 0.1095, 0.8508], ["C", "1a", 0.5545, 0.1651, 0.4604], ["C", "1a", 0.5894, 0.2072, 0.6672], ["C", "1a", 0.5976, 0.1942, 0.3555], ["C", "1a", 0.6202, 0.067, 0.2384], ["C", "1a", 0.6517, 0.2481, 0.5711], ["C", "1a", 0.6992, 0.1867, 0.8501], ["C", "1a", 0.7306, 0.5881, 0.3899], ["C", "1a", 0.7498, 0.2316, 0.7638], ["C", "1a", 0.758, 0.8998, 0.3118], ["C", "1a", 0.7751, 0.1015, 0.1575], ["C", "1a", 0.7892, 0.8508, 0.5307], ["C", "1a", 0.8255, 0.5077, 0.683], ["C", "1a", 0.8299, 0.7424, 0.4137], ["C", "1a", 0.8385, 0.3728, 0.5969], ["H", "1a", 0.0311, 0.6628, 0.0133], ["H", "1a", 0.0619, 0.2665, 0.4776], ["H", "1a", 0.0846, 0.0999, 0.0263], ["H", "1a", 0.1088, 0.9301, 0.9774], ["H", "1a", 0.1213, 0.6796, 0.3203], ["H", "1a", 0.1587, 0.8507, 0.4015], ["H", "1a", 0.1686, 0.0395, 0.7561], ["H", "1a", 0.1765, 0.734, 0.4588], ["H", "1a", 0.2158, 0.3436, 0.0284], ["H", "1a", 0.2314, 0.4599, 0.1611], ["H", "1a", 0.2503, 0.1171, 0.6117], ["H", "1a", 0.2587, 0.0892, 0.2661], ["H", "1a", 0.3128, 0.4417, 0.8698], ["H", "1a", 0.318, 0.69, 0.6648], ["H", "1a", 0.3467, 0.4692, 0.5217], ["H", "1a", 0.3765, 0.6153, 0.9099], ["H", "1a", 0.3884, 0.2086, 0.2147], ["H", "1a", 0.4437, 0.0741, 0.91], ["H", "1a", 0.4483, 0.0799, 0.4505], ["H", "1a", 0.4617, 0.4238, 0.0972], ["H", "1a", 0.5571, 0.5257, 0.9389], ["H", "1a", 0.5634, 0.5798, 0.3938], ["H", "1a", 0.6234, 0.8511, 0.5363], ["H", "1a", 0.6929, 0.5189, 0.7259], ["H", "1a", 0.697, 0.2895, 0.3692], ["H", "1a", 0.7651, 0.5241, 0.3117], ["H", "1a", 0.7978, 0.5586, 0.4487], ["H", "1a", 0.8132, 0.2072, 0.9123], ["H", "1a", 0.8517, 0.8241, 0.5921], ["H", "1a", 0.8655, 0.9485, 0.5408], ["H", "1a", 0.8919, 0.9807, 0.9324], ["H", "1a", 0.9001, 0.2823, 0.7668], ["H", "1a", 0.9417, 0.493, 0.982], ["H", "1a", 0.9793, 0.6065, 0.1159], ["H", "1a", 0.9856, 0.7223, 0.7695], ["O", "1a", 0.3727, 0.8467, 0.0652], ["O", "1a", 0.4253, 0.6851, 0.1437], ["O", "1a", 0.71, 0.7752, 0.3217], ["O", "1a", 0.7986, 0.2141, 0.1431], ["O", "1a", 0.8724, 0.984, 0.0952], ["O", "1a", 0.9304, 0.9926, 0.3554], ["N", "1a", 0.5911, 0.9226, 0.2382]]}}, "measured": ["Measured at 173 K: a = 5.885 Å, b = 10.029 Å, c = 12.416 Å, α = 112.71°, β = 91.38° and γ = 97.90° (Adams et al., Organic & biomolecular chemistry, 2004; COD 7150319). The relaxed volume is 5.7% smaller. In the measured cell, the relaxed fractional coordinates put every atom but H within 0.16 Å of its measured place, and every H within 0.42 Å. A measured place of H is often rough, above all where it was found with X-rays, which hardly see H and put it too near the atom that it is bonded to."], "notes_on_the_results": {"notes": ["DFT reaches this structure both by itself and after a learned potential has taken the relaxation's first steps. No distortion of lower symmetry was looked for, except any that an order of spins or orbitals brings, so the crystal may be unstable against one.", "Its volume ends 6% smaller than in the measured structure from which it began. The calculation leaves out thermal and zero-point expansion.", "The strongest bonds, judged by their lengths, form separate C₂₉H₃₅O₆N groups, and the shortest contact between those is H–H at 2.15 Å. Between atoms other than H it is C–O at 3.00 Å.", "No moments survive from a start with parallel spins.", "The band gap is indirect, from the zone-boundary point k = (0, 0, 0.5) to a point near k = (−0.44, 0.24, 0.42). The least direct gap lies at a point near k = (−0.35, 0.21, 0.44). Here k is in the reciprocal axes of the conventional cell."]}, "run_times": {"relaxation_and_ground_state": ["The learned potential PET-MAD, first guess at the structure, which DFT may not use (71 atoms): 48 s on 4 vCPUs (Intel Xeon).", "r²SCAN+rVV10 single point, 2 runs (71 atoms, spin-polarised): 23 s (16 k-points) and 65 s (24 k-points) on 16 vCPUs.", "r²SCAN+rVV10 relaxation, 4 runs (71 atoms): from 20 s (24 k-points, 2 steps) to 50 s (72 k-points, 2 steps) on 16 vCPUs (AMD EPYC), summing to 2.2 min.", "r²SCAN+rVV10 single point with band energies, 3 runs (71 atoms, 24 k-points): from 23 s (bands at 15 k-points) to 54 s (bands at 53 k-points) on 16 vCPUs (AMD EPYC), summing to 2.0 min.", "Together these used 93 vCPU-minutes."]}}